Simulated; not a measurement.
{"series": "on hydroxylated monoclinic HfO₂(001), with 7.6 bridging OH per nm²: first TiL₄ binds at O–H and loses L as HL; and in this step H₂O replaces the grafted group's L with OH, releasing HL", "what_changes": "the ligand L", "about": "These values are gathered from the members' own records, and the series may have further members that aren't given here. A pair of members is compared in the methods that have both. The methods disagree on it if two put it in opposite orders, each by more than any stated margin, and it's otherwise too close to tell if one is within that margin. Signs are counted likewise. A percentage is null where the mean size is within the margin. Agreement between methods doesn't show that they're right.", "quantities": [{"quantity": "the adsorption energy, in eV", "methods_and_checks": ["Plane-wave PAW DFT on slabs in VASP 6.6.1, with no zero-point terms. A learned potential proposed the structures, r²SCAN+rVV10 converged them, and any other method is a single point on those. This sort of step missed our check against measurements. Against 4 measured apparent activation energies, of silanes with silica's OH and of water with Al–CH₃, with zero-point terms added, r²SCAN+rVV10 was off by 0.27 eV on average (31% of their mean size), and too low in 2. On the same structures the error was 0.26 eV (30%) in HSE06-D3(BJ), 0.28 eV (33%) in rev-vdW-DF2, 0.48 eV (56%) in RPBE. Of 5 differences over 0.3 eV between those cases, r²SCAN+rVV10 had the right sign in 3, and was off by 0.45 eV (55%) on average. One reference was measured in supercritical CO₂, and one is our slope through two measured rates. No barrier of a metal precursor, or on a nitride, was checked. As a rough test of energies, one molecule's ligand exchanges in r²SCAN+rVV10 released this share of a whole cycle's measured heat, which includes the film's condensation: 72% for Al₂O₃. These checks, and any counts of repeated searches, are from calculations in our DFT code, another code. On our DFT code's structures for 81 cases, VASP's barriers and energies differed from that code's by a mean 0.016 eV in r²SCAN+rVV10 (1.4% of their mean size), by 0.009 eV or less in HSE06-D3(BJ) and RPBE (under 1%), and by 0.031 eV in rev-vdW-DF2 (3%). In the 38 quickest of 64 cases that were repeated whole, r²SCAN+rVV10's values differed by a median 0.013 eV (1%). But three of those searches ended with another path or site, and had values up to fourfold, or 1.5 eV, apart. RPBE has no dispersion term, so can put a state that dispersion binds, as it does a large adsorbed molecule, far too high. The methods' agreement is therefore also counted without it."], "members": [{"member": "Cl", "r²SCAN+rVV10": -1.38, "HSE06-D3(BJ)": -1.25, "rev-vdW-DF2": -1.19, "RPBE": -0.51}, {"member": "OiPr", "note": "Its own record lists a doubt.", "r²SCAN+rVV10": -1.05, "HSE06-D3(BJ)": -0.88, "rev-vdW-DF2": -0.89, "RPBE": -0.33}], "agreement": {"margin": 0.03, "all methods but RPBE": {"on_each_member's_sign": {"agree": 2, "disagree": 0}, "on_each_pair's_order": {"agree": 1, "disagree": 0}}, "all methods": {"on_each_member's_sign": {"agree": 2, "disagree": 0}, "on_each_pair's_order": {"agree": 1, "disagree": 0}}, "HSE06-D3(BJ) against r²SCAN+rVV10": {"on_each_member's_sign": {"agree": 2, "disagree": 0}, "on_each_pair's_order": {"agree": 1, "disagree": 0}, "mean_difference": 0.15, "mean_absolute_difference_as_percent_of_the_mean_size": 12.3, "mean_absolute_difference_in_changes_between_members_as_percent_of_their_mean_size": 12.1}, "rev-vdW-DF2 against r²SCAN+rVV10": {"on_each_member's_sign": {"agree": 2, "disagree": 0}, "on_each_pair's_order": {"agree": 1, "disagree": 0}, "mean_difference": 0.175, "mean_absolute_difference_as_percent_of_the_mean_size": 14.4, "mean_absolute_difference_in_changes_between_members_as_percent_of_their_mean_size": 9.1}, "RPBE against r²SCAN+rVV10": {"on_each_member's_sign": {"agree": 2, "disagree": 0}, "on_each_pair's_order": {"agree": 1, "disagree": 0}, "mean_difference": 0.795, "mean_absolute_difference_as_percent_of_the_mean_size": 65.4, "mean_absolute_difference_in_changes_between_members_as_percent_of_their_mean_size": 45.5}}}, {"quantity": "the reaction energy, in eV", "methods_and_checks": ["Plane-wave PAW DFT on slabs in VASP 6.6.1, with no zero-point terms. A learned potential proposed the structures, r²SCAN+rVV10 converged them, and any other method is a single point on those. This sort of step missed our check against measurements. Against 4 measured apparent activation energies, of silanes with silica's OH and of water with Al–CH₃, with zero-point terms added, r²SCAN+rVV10 was off by 0.27 eV on average (31% of their mean size), and too low in 2. On the same structures the error was 0.26 eV (30%) in HSE06-D3(BJ), 0.28 eV (33%) in rev-vdW-DF2, 0.48 eV (56%) in RPBE. Of 5 differences over 0.3 eV between those cases, r²SCAN+rVV10 had the right sign in 3, and was off by 0.45 eV (55%) on average. One reference was measured in supercritical CO₂, and one is our slope through two measured rates. No barrier of a metal precursor, or on a nitride, was checked. As a rough test of energies, one molecule's ligand exchanges in r²SCAN+rVV10 released this share of a whole cycle's measured heat, which includes the film's condensation: 72% for Al₂O₃. These checks, and any counts of repeated searches, are from calculations in our DFT code, another code. On our DFT code's structures for 81 cases, VASP's barriers and energies differed from that code's by a mean 0.016 eV in r²SCAN+rVV10 (1.4% of their mean size), by 0.009 eV or less in HSE06-D3(BJ) and RPBE (under 1%), and by 0.031 eV in rev-vdW-DF2 (3%). In the 38 quickest of 64 cases that were repeated whole, r²SCAN+rVV10's values differed by a median 0.013 eV (1%). But three of those searches ended with another path or site, and had values up to fourfold, or 1.5 eV, apart. RPBE has no dispersion term, so can put a state that dispersion binds, as it does a large adsorbed molecule, far too high. The methods' agreement is therefore also counted without it."], "members": [{"member": "Cl", "r²SCAN+rVV10": -0.13, "HSE06-D3(BJ)": -0.03, "rev-vdW-DF2": -0.07, "RPBE": -0.1}, {"member": "OiPr", "note": "Its own record lists a doubt.", "r²SCAN+rVV10": 0.29, "HSE06-D3(BJ)": 0.32, "rev-vdW-DF2": 0.27, "RPBE": -0.52}], "agreement": {"margin": 0.03, "all methods but RPBE": {"on_each_member's_sign": {"agree": 1, "disagree": 0, "too_close_to_tell": 1}, "on_each_pair's_order": {"agree": 1, "disagree": 0}}, "all methods": {"on_each_member's_sign": {"agree": 0, "disagree": 1, "too_close_to_tell": 1}, "on_each_pair's_order": {"agree": 0, "disagree": 1}}, "HSE06-D3(BJ) against r²SCAN+rVV10": {"on_each_member's_sign": {"agree": 1, "disagree": 0, "too_close_to_tell": 1}, "on_each_pair's_order": {"agree": 1, "disagree": 0}, "mean_difference": 0.065, "mean_absolute_difference_as_percent_of_the_mean_size": 31.0, "mean_absolute_difference_in_changes_between_members_as_percent_of_their_mean_size": 16.7}, "rev-vdW-DF2 against r²SCAN+rVV10": {"on_each_member's_sign": {"agree": 2, "disagree": 0}, "on_each_pair's_order": {"agree": 1, "disagree": 0}, "mean_difference": 0.02, "mean_absolute_difference_as_percent_of_the_mean_size": 19.0, "mean_absolute_difference_in_changes_between_members_as_percent_of_their_mean_size": 19.0}, "RPBE against r²SCAN+rVV10": {"on_each_member's_sign": {"agree": 1, "disagree": 1}, "on_each_pair's_order": {"agree": 0, "disagree": 1}, "mean_difference": -0.39, "mean_absolute_difference_as_percent_of_the_mean_size": 200.0, "mean_absolute_difference_in_changes_between_members_as_percent_of_their_mean_size": 200.0}}}]}